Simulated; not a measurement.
{"material": "CuSe₂ on InAlAs₂(001)", "family": "metallic compounds on III–V and II–VI semiconductors", "design": {"semiconductor": "InAlAs2", "face": "(001)", "contact": "CuSe2"}, "name": "CuSe₂ on InAlAs₂(001)", "semiconductor": "InAlAs2", "semiconductor_face": "(001)", "contact": "CuSe2", "contact_structure": "relaxed from COD 4105298", "contact_space_group": "Pnnm", "spin": "none, so any magnetic order is left out", "terminating_element": null, "segregated_element": null, "method": "Periodic cells of alternating semiconductor and contact, each with two interfaces and its own orientation of the contact, which takes the strain. The learned potential PET-MAD chose each cell's endings and arrangement. Our DFT code then relaxed all but the semiconductor's middle in r²SCAN (PAW, 480 eV). A barrier joins r²SCAN's Fermi level to the bulk's HSE06 band edges through the electrostatic potential in that middle, with spin–orbit coupling in the valence edge. It and the interface energy are means of the cell's two interfaces. The interface energy is against the bulk semiconductor and the strained contact, whose strain energy is the learned potential's, at the chemical potentials given, which are in the middle of any range that is left free, and against the pure element for any added atoms. That with no reservoir has each cell at the potentials that favour it least, of those that the two crystals allow with the difference between the two mixed elements held as given. A relaxation has settled once its forces are under 0.12 eV/Å and the next step promises under 0.03 eV, or once they are under 0.35 eV/Å and two steps have gained under 0.03 eV.", "check_against_measurements": {"summary": "This method failed its comparison with measurements on such contacts. Against 47 published barriers of cleanly laid contacts on III–V crystals, nearly all pure metals and two on an antimony-covered face, it was 0.30 eV off (root mean square), and 0.19 eV too low on average. The difference between two contacts on one crystal was 0.22 eV off, which is worse than the 0.17 eV of predicting none, though the difference between two semiconductors under one metal did beat that. These compounds, the ordered alloys and interface energies are unchecked. So these values are this method's, and aren't known to be a real contact's.", "properties": {}}, "notes": ["arsenic's chemical potential is against its layers as r²SCAN relaxed them, which lie much further apart than in grey arsenic", "every interface is clean and at 0 K; the search lets the outer 3 to 4 Å of each crystal mix, which for a reactive metal can take up most or all of the contact, as that may be only 11 Å thick", "the search is short and can miss the lowest arrangement, and the barriers have no image lowering or band bending", "the k-mesh is shifted to leave out the zone's centre, so states at a band's very edge aren't sampled; a negative barrier means that the Fermi level lies in the band, and its size is rough", "VASP supplied the band edges' small steps from the k-mesh to the true extrema, and the spin–orbit shift", "the two mixed elements' chemical potentials differ as the energies of formation of InAs and AlAs do, or as nearly as the contact allows", "InAlAs₂ is an ordered crystal, which stands for the alloy with equal parts"], "caution": "Some of these results are doubtful; see the notes after them.", "electron_barrier_eV": 0.67, "hole_barrier_eV": 0.69, "hse06_band_gap_eV": 1.36, "interface_energy_J_per_m2": -0.37, "interface_energy_with_no_reservoir_J_per_m2": -0.09, "values_are": "means over the cells", "cells_without_a_result": 0, "barrier_standard_error_eV": 0.12, "barrier_standard_error_is": "from these cells' scatter", "chemical_potentials_against_the_elements_eV": {"In": -0.37, "Al": -0.85, "As": -0.37, "Cu": -0.2, "Se": -0.1}, "cells": [{"contact_face": "(011)", "contact_strains_percent": [0.7, -5.9], "area_angstrom2": 103.6, "formula": "Al29As48Cu24In25Se48", "electron_barrier_eV": 0.79, "hole_barrier_eV": 0.57, "interface_energy_J_per_m2": -0.36, "k_mesh": [4, 2, 1], "largest_force_eV_per_angstrom": 0.067, "relaxation_settled": true, "thickest_mixed_layer_angstrom": 0.0, "contact_atoms": 72, "contact_atoms_over_3.6_angstrom_from_the_semiconductors": 59, "structure_from_the_learned_potential": {"lattice_angstrom": [[8.311, 0.0, 0.0], [0.0, 12.467, 0.0], [0.063, 3.919, 39.681]], "species": ["Se", "Se", "Se", "Se", "Se", "Se", "Cu", "Cu", "Cu", "Cu", "Cu", "Cu", "Se", "Se", "Se", "Se", "Se", "Se", "In", "Al", "Al", "Al", "Al", "Al", "As", "As", "As", "As", "As", "As", "In", "In", "In", "In", "In", "In", "As", "As", "As", "As", "As", "As", "Al", "Al", "Al", "Al", "Al", "Al", "As", "As", "As", "As", "As", "As", "In", "In", "In", "In", "In", "In", "As", "As", "As", "As", "As", "As", "Al", "Al", "Al", "Al", "Al", "Al", "As", "As", "As", "As", "As", "As", "In", "In", "In", "In", "In", "In", "As", "As", "As", "As", "As", "As", "Al", "Al", "Al", "Al", "Al", "Al", "As", "As", "As", "As", "As", "As", "In", "In", "In", "In", "In", "In", "As", "As", "As", "As", "As", "As", "Al", "Al", "Al", "Al", "Al", "Al", "Se", "Se", "Se", "Se", "Se", "Se", "Cu", "Cu", "Cu", "Cu", "Cu", "Cu", "Se", "Se", "Se", "Se", "Se", "Se", "Se", "Se", "Se", "Se", "Se", "Se", "Cu", "Cu", "Cu", "Cu", "Cu", "Cu", "Se", "Se", "Se", "Se", "Se", "Se", "Se", "Se", "Se", "Se", "Se", "Se", "Cu", "Cu", "Cu", "Cu", "Cu", "Cu", "Se", "Se", "Se", "Se", "Se", "Se"], "cartesian_positions_angstrom": [[6.991, 1.327, -17.659], [1.227, 3.975, -17.488], [1.486, 9.632, -17.64], [4.274, 5.401, -17.544], [3.914, 12.262, -17.68], [6.646, 8.083, -17.415], [0.751, 1.821, -16.551], [4.894, 1.688, -16.614], [3.522, 10.143, -16.624], [7.62, 10.07, -16.62], [2.145, 5.862, -16.157], [6.26, 5.993, -16.171], [8.335, 6.079, -14.759], [0.266, 10.626, -14.555], [4.145, 6.275, -14.532], [4.442, 10.37, -14.479], [3.912, 2.079, -14.522], [8.113, 2.082, -14.409], [0.008, 8.364, -13.227], [0.031, 4.153, -13.202], [4.169, 4.156, -13.209], [4.121, 12.472, -13.199], [4.166, 8.347, -13.16], [8.262, 0.054, -13.114], [6.25, 4.182, -11.861], [2.1, 4.18, -11.844], [2.064, 12.471, -11.816], [6.175, 12.482, -11.805], [2.175, 8.312, -11.758], [6.157, 8.299, -11.755], [2.086, 2.09, -10.235], [6.226, 2.104, -10.233], [6.21, 10.417, -10.201], [2.087, 10.42, -10.198], [2.108, 6.22, -10.197], [6.231, 6.208, -10.194], [8.314, 2.092, -8.626], [4.157, 2.099, -8.61], [0.014, 6.232, -8.609], [8.305, 10.395, -8.611], [4.151, 10.4, -8.578], [4.168, 6.226, -8.576], [0.001, 0.013, -7.268], [8.318, 4.155, -7.258], [8.312, 8.317, -7.263], [4.158, 0.02, -7.253], [4.16, 4.152, -7.237], [4.158, 8.317, -7.245], [6.238, 0.005, -5.905], [6.243, 4.153, -5.9], [6.239, 8.311, -5.902], [2.076, 0.005, -5.906], [2.078, 4.154, -5.899], [2.075, 8.31, -5.903], [6.233, 10.389, -4.298], [6.233, 2.078, -4.298], [6.233, 6.233, -4.298], [2.078, 10.389, -4.298], [2.078, 2.078, -4.298], [2.078, 6.233, -4.298], [0.0, 10.389, -2.695], [0.0, 2.078, -2.695], [0.0, 6.233, -2.695], [4.156, 10.389, -2.695], [4.156, 2.078, -2.695], [4.156, 6.233, -2.695], [0.0, 0.0, -1.348], [8.311, 4.156, -1.348], [8.311, 8.311, -1.348], [4.156, 0.0, -1.348], [4.156, 4.156, -1.348], [4.156, 8.311, -1.348], [6.233, 0.0, 0.0], [6.233, 4.156, 0.0], [6.233, 8.311, 0.0], [2.078, 0.0, 0.0], [2.078, 4.156, 0.0], [2.078, 8.311, 0.0], [6.233, 10.389, 1.603], [6.233, 2.078, 1.603], [6.233, 6.233, 1.603], [2.078, 10.389, 1.603], [2.078, 2.078, 1.603], [2.078, 6.233, 1.603], [0.0, 10.389, 3.206], [0.0, 2.078, 3.206], [0.0, 6.233, 3.206], [4.156, 10.389, 3.206], [4.156, 2.078, 3.206], [4.156, 6.233, 3.206], [0.0, 0.0, 4.554], [8.311, 4.156, 4.554], [8.311, 8.311, 4.554], [4.156, 0.0, 4.554], [4.156, 4.156, 4.554], [4.156, 8.311, 4.554], [6.238, -0.008, 5.907], [6.234, 4.158, 5.902], [6.233, 8.296, 5.91], [2.076, 0.002, 5.899], [2.075, 4.137, 5.898], [2.076, 8.302, 5.899], [2.057, 10.386, 7.49], [6.277, 2.081, 7.499], [2.054, 6.215, 7.489], [6.202, 10.375, 7.511], [2.099, 2.069, 7.518], [6.219, 6.222, 7.526], [4.201, 2.05, 9.082], [8.295, 10.402, 9.088], [4.116, 10.389, 9.107], [4.115, 6.215, 9.102], [0.032, 2.117, 9.133], [8.313, 6.238, 9.129], [4.018, 8.306, 10.418], [8.306, 8.34, 10.429], [-0.01, 0.016, 10.432], [4.245, 4.117, 10.41], [4.148, 0.002, 10.461], [0.061, 4.181, 10.504], [6.119, 8.224, 11.692], [2.052, -0.036, 11.745], [6.25, 12.234, 11.762], [1.982, 8.14, 11.822], [6.279, 4.051, 11.782], [2.263, 4.008, 11.861], [6.07, 6.108, 12.884], [2.379, 1.901, 13.114], [1.447, 9.362, 13.792], [6.537, 1.034, 13.752], [3.398, 5.211, 13.713], [5.42, 9.18, 13.821], [4.333, 1.52, 14.449], [7.661, 2.909, 14.614], [7.522, 9.757, 14.644], [4.619, 7.039, 14.69], [2.363, 11.249, 14.813], [1.365, 5.575, 14.936], [1.663, 7.772, 15.654], [4.418, 3.687, 15.36], [7.317, 11.96, 15.485], [6.87, 6.256, 15.227], [1.379, 2.062, 15.365], [4.287, 10.278, 15.657], [3.74, 8.049, 16.92], [6.558, 4.016, 16.545], [1.088, 12.26, 16.727], [7.834, 8.222, 16.681], [2.334, 3.961, 16.678], [5.308, 12.101, 16.94], [0.622, 9.996, 18.14], [3.392, 5.785, 18.028], [6.216, 1.656, 17.939], [5.869, 8.374, 18.084], [0.257, 4.237, 18.032], [3.123, 0.102, 18.035], [0.259, 6.487, 18.739], [3.021, 2.358, 18.71], [5.804, 10.592, 18.94], [5.475, 4.953, 18.648], [8.221, 0.784, 18.759], [2.632, 9.104, 18.894], [2.269, 6.796, 20.098], [5.072, 2.711, 19.956], [7.85, 10.866, 20.271], [6.523, 6.799, 20.051], [0.925, 2.634, 20.054], [3.7, 10.907, 20.193], [7.462, 8.632, 21.567], [1.884, 4.551, 21.358], [4.718, 0.353, 21.339], [4.396, 7.141, 21.265], [7.094, 2.99, 21.277], [1.63, 11.259, 21.491]]}, "structure_relaxed_in_r2scan": {"lattice_angstrom": [[8.311, 0.0, 0.0], [0.0, 12.467, 0.0], [0.054, 3.973, 39.678]], "species": ["Se", "Se", "Se", "Se", "Se", "Se", "Cu", "Cu", "Cu", "Cu", "Cu", "Cu", "Se", "Se", "Se", "Se", "Se", "Se", "In", "Al", "Al", "Al", "Al", "Al", "As", "As", "As", "As", "As", "As", "In", "In", "In", "In", "In", "In", "As", "As", "As", "As", "As", "As", "Al", "Al", "Al", "Al", "Al", "Al", "As", "As", "As", "As", "As", "As", "In", "In", "In", "In", "In", "In", "As", "As", "As", "As", "As", "As", "Al", "Al", "Al", "Al", "Al", "Al", "As", "As", "As", "As", "As", "As", "In", "In", "In", "In", "In", "In", "As", "As", "As", "As", "As", "As", "Al", "Al", "Al", "Al", "Al", "Al", "As", "As", "As", "As", "As", "As", "In", "In", "In", "In", "In", "In", "As", "As", "As", "As", "As", "As", "Al", "Al", "Al", "Al", "Al", "Al", "Se", "Se", "Se", "Se", "Se", "Se", "Cu", "Cu", "Cu", "Cu", "Cu", "Cu", "Se", "Se", "Se", "Se", "Se", "Se", "Se", "Se", "Se", "Se", "Se", "Se", "Cu", "Cu", "Cu", "Cu", "Cu", "Cu", "Se", "Se", "Se", "Se", "Se", "Se", "Se", "Se", "Se", "Se", "Se", "Se", "Cu", "Cu", "Cu", "Cu", "Cu", "Cu", "Se", "Se", "Se", "Se", "Se", "Se"], "cartesian_positions_angstrom": [[6.999, 1.358, -17.727], [1.255, 3.984, -17.529], [1.474, 9.658, -17.69], [4.291, 5.43, -17.598], [3.913, 12.276, -17.701], [6.667, 8.078, -17.456], [0.761, 1.849, -16.528], [4.89, 1.702, -16.608], [3.5, 10.164, -16.605], [7.571, 10.096, -16.591], [2.176, 5.877, -16.175], [6.231, 6.011, -16.134], [8.349, 6.071, -14.761], [0.28, 10.6, -14.546], [4.158, 6.263, -14.522], [4.45, 10.365, -14.466], [3.902, 2.073, -14.51], [8.072, 2.068, -14.409], [0.005, 8.338, -13.222], [0.029, 4.137, -13.208], [4.172, 4.142, -13.196], [4.122, 12.467, -13.198], [4.167, 8.344, -13.154], [8.263, 0.043, -13.121], [6.254, 4.175, -11.855], [2.096, 4.174, -11.845], [2.062, 12.468, -11.818], [6.178, 12.47, -11.805], [2.174, 8.304, -11.751], [6.157, 8.29, -11.745], [2.088, 2.085, -10.236], [6.229, 2.095, -10.234], [6.211, 10.411, -10.198], [2.084, 10.417, -10.199], [2.107, 6.208, -10.194], [6.23, 6.196, -10.188], [8.314, 2.086, -8.632], [4.158, 2.093, -8.617], [0.013, 6.229, -8.611], [8.305, 10.391, -8.615], [4.149, 10.395, -8.584], [4.165, 6.222, -8.578], [-0.0, 0.009, -7.268], [8.317, 4.151, -7.259], [8.311, 8.313, -7.262], [4.156, 0.015, -7.254], [4.16, 4.147, -7.238], [4.155, 8.313, -7.245], [6.237, 0.004, -5.904], [6.242, 4.154, -5.898], [6.237, 8.311, -5.901], [2.075, 0.004, -5.905], [2.078, 4.154, -5.897], [2.074, 8.311, -5.901], [6.233, 10.389, -4.298], [6.233, 2.078, -4.298], [6.233, 6.233, -4.298], [2.078, 10.389, -4.298], [2.078, 2.078, -4.298], [2.078, 6.233, -4.298], [0.0, 10.389, -2.695], [0.0, 2.078, -2.695], [0.0, 6.233, -2.695], [4.156, 10.389, -2.695], [4.156, 2.078, -2.695], [4.156, 6.233, -2.695], [0.0, 0.0, -1.348], [8.311, 4.156, -1.348], [8.311, 8.311, -1.348], [4.156, 0.0, -1.348], [4.156, 4.156, -1.348], [4.156, 8.311, -1.348], [6.233, 0.0, 0.0], [6.233, 4.156, 0.0], [6.233, 8.311, 0.0], [2.078, 0.0, 0.0], [2.078, 4.156, 0.0], [2.078, 8.311, 0.0], [6.233, 10.389, 1.603], [6.233, 2.078, 1.603], [6.233, 6.233, 1.603], [2.078, 10.389, 1.603], [2.078, 2.078, 1.603], [2.078, 6.233, 1.603], [0.0, 10.389, 3.206], [0.0, 2.078, 3.206], [0.0, 6.233, 3.206], [4.156, 10.389, 3.206], [4.156, 2.078, 3.206], [4.156, 6.233, 3.206], [0.0, 0.0, 4.554], [8.311, 4.156, 4.554], [8.311, 8.311, 4.554], [4.156, 0.0, 4.554], [4.156, 4.156, 4.554], [4.156, 8.311, 4.554], [6.239, -0.008, 5.909], [6.235, 4.161, 5.904], [6.234, 8.297, 5.912], [2.076, 0.002, 5.902], [2.075, 4.139, 5.901], [2.076, 8.303, 5.901], [2.064, 10.385, 7.49], [6.284, 2.081, 7.496], [2.053, 6.216, 7.49], [6.21, 10.374, 7.509], [2.105, 2.07, 7.517], [6.219, 6.224, 7.528], [4.208, 2.057, 9.073], [8.3, 10.408, 9.085], [4.124, 10.393, 9.1], [4.114, 6.219, 9.099], [0.037, 2.12, 9.126], [8.31, 6.24, 9.131], [4.024, 8.31, 10.413], [8.308, 8.347, 10.428], [0.006, 0.022, 10.428], [4.244, 4.122, 10.404], [4.159, 0.01, 10.447], [0.055, 4.181, 10.502], [6.121, 8.222, 11.686], [2.071, -0.058, 11.723], [6.259, 12.217, 11.734], [1.985, 8.127, 11.802], [6.272, 4.038, 11.781], [2.268, 3.994, 11.847], [6.073, 6.106, 12.877], [2.406, 1.87, 13.12], [1.438, 9.317, 13.778], [6.54, 1.02, 13.714], [3.412, 5.202, 13.679], [5.411, 9.154, 13.819], [4.338, 1.469, 14.523], [7.645, 2.871, 14.674], [7.502, 9.702, 14.726], [4.616, 7.011, 14.719], [2.325, 11.183, 14.873], [1.381, 5.534, 14.96], [1.649, 7.744, 15.657], [4.427, 3.663, 15.366], [7.323, 11.935, 15.469], [6.901, 6.25, 15.222], [1.389, 2.05, 15.358], [4.286, 10.25, 15.651], [3.741, 8.052, 16.912], [6.555, 4.024, 16.558], [1.081, 12.233, 16.752], [7.848, 8.181, 16.724], [2.344, 3.945, 16.691], [5.307, 12.135, 16.876], [0.627, 10.012, 18.172], [3.387, 5.794, 18.036], [6.198, 1.674, 17.945], [5.875, 8.393, 18.119], [0.266, 4.26, 18.047], [3.124, 0.116, 18.035], [0.251, 6.498, 18.726], [3.02, 2.359, 18.714], [5.826, 10.61, 18.923], [5.471, 4.974, 18.63], [8.217, 0.824, 18.716], [2.646, 9.125, 18.865], [2.272, 6.797, 20.095], [5.058, 2.688, 19.988], [7.846, 10.853, 20.308], [6.496, 6.826, 20.034], [0.913, 2.665, 20.042], [3.703, 10.967, 20.151], [7.444, 8.665, 21.608], [1.857, 4.602, 21.372], [4.704, 0.416, 21.358], [4.383, 7.205, 21.268], [7.087, 3.061, 21.278], [1.637, 11.332, 21.481]]}}, {"contact_face": "(100)", "contact_strains_percent": [3.9, -5.1], "area_angstrom2": 69.1, "formula": "Al22As36Cu15In21Se37", "electron_barrier_eV": 0.56, "hole_barrier_eV": 0.8, "interface_energy_J_per_m2": -0.39, "k_mesh": [4, 2, 1], "largest_force_eV_per_angstrom": 0.058, "relaxation_settled": true, "thickest_mixed_layer_angstrom": 2.4, "contact_atoms": 52, "contact_atoms_over_3.6_angstrom_from_the_semiconductors": 32, "structure_from_the_learned_potential": {"lattice_angstrom": [[4.156, 4.156, 0.0], [-8.311, 8.311, 0.0], [-4.326, 3.821, 46.124]], "species": ["Se", "Se", "Cu", "Cu", "Se", "Se", "Se", "Se", "Se", "Cu", "Se", "In", "Se", "Se", "Se", "Se", "Se", "Al", "Al", "Al", "Al", "As", "As", "As", "As", "In", "In", "In", "In", "As", "As", "As", "As", "Al", "Al", "Al", "Al", "As", "As", "As", "As", "In", "In", "In", "In", "As", "As", "As", "As", "Al", "Al", "Al", "Al", "As", "As", "As", "As", "In", "In", "In", "In", "As", "As", "As", "As", "Al", "Al", "Al", "Al", "As", "As", "As", "As", "In", "In", "In", "In", "As", "As", "As", "As", "Al", "Al", "Al", "Al", "As", "As", "As", "As", "In", "In", "In", "In", "Se", "Se", "Se", "Se", "Cu", "Al", "Cu", "Al", "Se", "Se", "Se", "Cu", "Se", "Se", "Se", "Se", "Cu", "Cu", "Cu", "Se", "Se", "Se", "Se", "Se", "Se", "Se", "Cu", "Cu", "Cu", "Se", "Se", "Se", "Se", "Se", "Se", "Cu", "Cu", "Cu"], "cartesian_positions_angstrom": [[-1.183, 5.167, -19.238], [1.805, 2.917, -19.756], [-4.737, 5.602, -20.349], [-7.493, 8.154, -19.973], [-3.875, 8.095, -19.742], [-4.316, 4.49, -18.327], [2.42, 5.84, -17.732], [-6.458, 8.374, -17.808], [-2.261, 8.205, -17.329], [0.593, 1.98, -17.033], [1.65, 4.072, -16.411], [-2.26, 10.545, -16.18], [-0.396, 5.167, -15.207], [-4.16, 6.447, -14.583], [-4.326, 10.406, -14.498], [0.02, 1.85, -14.493], [0.445, 7.335, -15.173], [0.009, 3.82, -13.157], [-4.151, 4.401, -13.172], [-4.178, 8.389, -13.12], [-4.144, 12.406, -13.091], [-2.068, 4.206, -11.841], [2.049, 4.15, -11.815], [-2.057, 8.325, -11.841], [-6.226, 8.305, -11.756], [-2.117, 2.102, -10.237], [-2.028, 6.252, -10.203], [2.058, 2.089, -10.178], [-6.211, 6.221, -10.179], [0.015, 6.25, -8.583], [-0.034, 2.083, -8.618], [-4.121, 6.238, -8.61], [-4.153, 10.391, -8.609], [0.013, 8.329, -7.24], [-4.152, 8.318, -7.251], [-0.003, 0.005, -7.258], [0.0, 4.154, -7.254], [-2.073, 8.315, -5.905], [-6.235, 8.312, -5.91], [2.078, 4.153, -5.908], [-2.068, 4.157, -5.898], [-2.078, 6.233, -4.298], [-6.233, 6.233, -4.298], [2.078, 2.078, -4.298], [2.078, 6.233, -4.298], [0.0, 6.233, -2.695], [-4.156, 6.233, -2.695], [-4.156, 10.389, -2.695], [0.0, 2.078, -2.695], [0.0, 8.311, -1.348], [-4.156, 8.311, -1.348], [0.0, 0.0, -1.348], [0.0, 4.156, -1.348], [-2.078, 8.311, 0.0], [-6.233, 8.311, 0.0], [2.078, 4.156, 0.0], [-2.078, 4.156, 0.0], [-2.078, 6.233, 1.603], [-6.233, 6.233, 1.603], [2.078, 2.078, 1.603], [2.078, 6.233, 1.603], [0.0, 6.233, 3.206], [-4.156, 6.233, 3.206], [-4.156, 10.389, 3.206], [0.0, 2.078, 3.206], [0.0, 8.311, 4.554], [-4.156, 8.311, 4.554], [0.0, 0.0, 4.554], [0.0, 4.156, 4.554], [-2.076, 8.305, 5.906], [-6.233, 8.302, 5.908], [2.075, 4.149, 5.908], [-2.078, 4.153, 5.905], [2.066, 6.231, 7.498], [-2.085, 6.228, 7.503], [2.068, 2.069, 7.503], [-6.218, 6.225, 7.504], [-4.15, 10.364, 9.097], [-0.018, 2.071, 9.117], [-0.008, 6.242, 9.122], [-4.143, 6.218, 9.137], [-4.154, 12.437, 10.426], [-0.013, 4.161, 10.442], [-4.136, 8.306, 10.462], [-0.015, 8.301, 10.493], [-6.233, 8.278, 11.78], [2.071, 4.105, 11.776], [-2.072, 4.163, 11.846], [-2.085, 8.335, 11.88], [2.086, 2.029, 13.363], [-1.972, 2.026, 13.328], [-6.238, 6.282, 13.467], [-2.233, 6.241, 13.437], [0.042, 5.98, 14.824], [-4.22, 10.362, 15.029], [0.03, 1.773, 15.029], [-4.208, 6.591, 15.07], [-0.015, 3.868, 16.09], [-4.381, 12.15, 16.762], [-4.213, 5.057, 16.824], [0.618, 6.69, 17.114], [-1.968, 4.248, 17.322], [-6.28, 8.238, 17.676], [1.726, 4.552, 17.725], [-1.957, 10.112, 18.323], [-1.427, 7.66, 18.028], [-4.312, 10.218, 18.398], [-7.759, 9.005, 20.069], [-2.357, 3.35, 20.182], [-4.397, 11.02, 20.688], [1.557, 5.044, 20.129], [-1.492, 8.584, 20.762], [-4.128, 5.945, 19.694], [-6.154, 9.775, 21.656], [-0.474, 4.334, 21.241], [-3.312, 7.183, 21.513], [-2.524, 10.336, 22.222], [3.058, 4.749, 21.982], [0.321, 7.662, 22.168], [-5.285, 7.945, 23.053], [0.233, 2.562, 22.803], [-2.598, 5.361, 23.041], [-3.642, 9.385, 24.134], [1.803, 3.487, 24.533], [-0.981, 6.645, 24.323], [-6.872, 8.393, 25.089], [-1.547, 3.039, 24.561], [-4.243, 5.694, 25.117], [-4.318, 10.864, 25.943], [0.94, 5.584, 25.184], [-2.252, 9.118, 26.117]]}, "structure_relaxed_in_r2scan": {"lattice_angstrom": [[4.156, 4.156, 0.0], [-8.311, 8.311, 0.0], [-4.414, 4.328, 46.462]], "species": ["Se", "Se", "Cu", "Cu", "Se", "Se", "Se", "Se", "Se", "Cu", "Se", "In", "Se", "Se", "Se", "Se", "Se", "Al", "Al", "Al", "Al", "As", "As", "As", "As", "In", "In", "In", "In", "As", "As", "As", "As", "Al", "Al", "Al", "Al", "As", "As", "As", "As", "In", "In", "In", "In", "As", "As", "As", "As", "Al", "Al", "Al", "Al", "As", "As", "As", "As", "In", "In", "In", "In", "As", "As", "As", "As", "Al", "Al", "Al", "Al", "As", "As", "As", "As", "In", "In", "In", "In", "As", "As", "As", "As", "Al", "Al", "Al", "Al", "As", "As", "As", "As", "In", "In", "In", "In", "Se", "Se", "Se", "Se", "Cu", "Al", "Cu", "Al", "Se", "Se", "Se", "Cu", "Se", "Se", "Se", "Se", "Cu", "Cu", "Cu", "Se", "Se", "Se", "Se", "Se", "Se", "Se", "Cu", "Cu", "Cu", "Se", "Se", "Se", "Se", "Se", "Se", "Cu", "Cu", "Cu"], "cartesian_positions_angstrom": [[-1.366, 5.334, -19.539], [1.248, 2.679, -19.542], [-3.532, 6.254, -20.26], [-6.101, 8.7, -19.955], [-3.662, 8.517, -19.551], [-4.235, 4.416, -18.63], [2.533, 5.4, -17.985], [-6.225, 8.473, -17.432], [-2.135, 8.27, -17.461], [0.541, 1.982, -17.195], [1.601, 3.962, -16.448], [-2.224, 10.543, -16.049], [-0.636, 5.191, -15.131], [-4.13, 6.441, -14.501], [-4.345, 10.372, -14.451], [-0.09, 1.857, -14.498], [0.325, 7.323, -15.186], [-0.075, 3.834, -13.173], [-4.168, 4.375, -13.159], [-4.201, 8.38, -13.064], [-4.194, 12.421, -13.102], [-2.117, 4.154, -11.784], [1.993, 4.14, -11.828], [-2.076, 8.308, -11.809], [-6.277, 8.302, -11.744], [-2.151, 2.061, -10.208], [-2.064, 6.225, -10.188], [2.021, 2.094, -10.181], [-6.241, 6.216, -10.17], [-0.023, 6.23, -8.562], [-0.061, 2.069, -8.6], [-4.154, 6.233, -8.592], [-4.188, 10.385, -8.6], [-0.013, 8.318, -7.236], [-4.177, 8.313, -7.247], [-0.022, -0.006, -7.25], [-0.027, 4.139, -7.24], [-2.096, 8.314, -5.9], [-6.253, 8.31, -5.901], [2.058, 4.151, -5.9], [-2.095, 4.155, -5.89], [-2.078, 6.233, -4.298], [-6.233, 6.233, -4.298], [2.078, 2.078, -4.298], [2.078, 6.233, -4.298], [0.0, 6.233, -2.695], [-4.156, 6.233, -2.695], [-4.156, 10.389, -2.695], [0.0, 2.078, -2.695], [0.0, 8.311, -1.348], [-4.156, 8.311, -1.348], [0.0, 0.0, -1.348], [0.0, 4.156, -1.348], [-2.078, 8.311, 0.0], [-6.233, 8.311, 0.0], [2.078, 4.156, 0.0], [-2.078, 4.156, 0.0], [-2.078, 6.233, 1.603], [-6.233, 6.233, 1.603], [2.078, 2.078, 1.603], [2.078, 6.233, 1.603], [0.0, 6.233, 3.206], [-4.156, 6.233, 3.206], [-4.156, 10.389, 3.206], [0.0, 2.078, 3.206], [0.0, 8.311, 4.554], [-4.156, 8.311, 4.554], [0.0, 0.0, 4.554], [0.0, 4.156, 4.554], [-2.082, 8.306, 5.9], [-6.239, 8.304, 5.9], [2.072, 4.151, 5.902], [-2.082, 4.154, 5.9], [2.044, 6.231, 7.499], [-2.123, 6.228, 7.503], [2.05, 2.07, 7.5], [-6.253, 6.227, 7.503], [-4.181, 10.346, 9.094], [-0.035, 2.057, 9.098], [-0.044, 6.253, 9.096], [-4.19, 6.231, 9.124], [-4.166, 12.421, 10.423], [-0.052, 4.162, 10.403], [-4.181, 8.299, 10.496], [-0.09, 8.312, 10.478], [-6.273, 8.256, 11.814], [2.037, 4.12, 11.704], [-2.134, 4.202, 11.757], [-2.134, 8.356, 11.908], [1.961, 2.08, 13.324], [-2.026, 2.067, 13.225], [-6.291, 6.288, 13.586], [-2.283, 6.216, 13.435], [0.009, 6.081, 14.779], [-4.351, 10.14, 14.981], [-0.084, 1.883, 14.881], [-4.199, 6.417, 15.165], [-0.062, 3.958, 16.035], [-4.504, 11.535, 17.018], [-4.34, 5.05, 17.071], [0.606, 6.309, 17.17], [-2.021, 4.009, 17.392], [-6.585, 8.434, 16.966], [1.701, 4.21, 17.716], [-1.712, 11.038, 18.588], [-1.341, 7.379, 18.061], [-3.972, 10.043, 18.86], [-6.795, 8.86, 19.843], [-1.134, 2.774, 19.435], [-4.094, 11.386, 20.89], [1.419, 5.915, 20.873], [-1.319, 8.086, 20.432], [-4.16, 5.76, 19.636], [-5.862, 9.92, 21.775], [-0.388, 4.343, 21.112], [-3.235, 7.086, 21.473], [-2.337, 10.416, 22.526], [3.229, 4.948, 22.158], [0.341, 7.655, 22.137], [-5.082, 8.066, 23.225], [0.503, 2.658, 22.777], [-2.178, 5.178, 22.684], [-3.484, 9.493, 24.374], [2.111, 3.946, 24.034], [-0.769, 6.627, 23.987], [-6.843, 8.619, 25.081], [-1.384, 3.245, 24.791], [-4.128, 5.633, 25.256], [-4.481, 11.371, 25.867], [1.119, 5.79, 25.146], [-1.967, 8.917, 26.163]]}}], "notes_on_the_results": {"notes": ["in 1 of its 2 cells the two crystals have mixed, so the interface isn't abrupt: the barrier there is that of the mixed layer found, and not of the contact's own crystal and face, and the interface energy includes the heat of that reaction, as far as this thin cell and short search let it go", "the search could add or remove atoms at the chemical potentials given, as if from a reservoir, and the interface energy includes what that gained; had the two crystals been their only source, with pure elements left over or the alloy's proportions shifted, the same cells would give −0.09 J/m², or less if those elements reacted in turn", "along (001) this ordered alloy is a stack of pure planes, and the search tried only three of each face's four endings, so which parent compound's layer meets the contact, and a surplus of up to a plane, may come from that limit or from only a slight preference"]}, "run_times": ["structure search with the learned potential PET-MAD, 4 runs (107 to 174 atoms): 379 to 885 s each on 16 vCPUs (AMD EPYC, Intel Xeon).", "r²SCAN relaxation in our DFT code, 2 runs (131 to 174 atoms): 303 to 857 s each on 16 vCPUs (AMD EPYC).", "r²SCAN single point in our DFT code (174 atoms): 367 s on 60 vCPUs (AMD EPYC).", "r²SCAN single point in our DFT code (131 atoms): 153 s on 16 vCPUs (AMD EPYC)."]}